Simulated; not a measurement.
{"fragment": "Si2H6", "formula": "Si2H6", "covered_by": "Si*, 12 in the cell, or 11.8 a nm²", "face": "Ru(0001)", "about": "Part of a network of reactions for the thermal atomic layer deposition of Ru on itself. The slab was cut from the crystal at rev-vdW-DF2's lattice (a = 2.711, c = 4.276 Å), and is 6.4 Å thick, with its lowest 50% of atoms held. In rev-vdW-DF2's tests of this slab with Cl, CO and an adatom, a finer k-mesh than the energies' moved an energy of adsorption by up to 0.01 eV (0.5%), a wider cell (where the site was the same) by 0.01 eV (0.6%), and more held layers by 0.07 eV (3.3%), where the percentages are of those energies' mean size.", "method": "Plane-wave PAW DFT in our DFT code. rev-vdW-DF2 made the structures and vibrations, from starts that learned potentials proposed, and r²SCAN+rVV10, optB88-vdW and RPBE are single points on those structures. optB88-vdW is close kin to rev-vdW-DF2, so their agreement shows little. RPBE has no dispersion, so it binds large fragments too weakly, to the slab and to each other. A star marks what is adsorbed. Energies are electronic, with no zero-point energy unless they say so. PET-MAD ran with D3 dispersion. The slab is Ru64, with its lowest 32 atoms held, in a cell of 1.02 nm² by 27.5 Å, with a dipole correction. Its k-mesh is 2×2 shifted for structures and 3×3 shifted for energies, which are extrapolated from a Gaussian smearing of 0.2 eV. Each energy had a search for lower electronic states. rev-vdW-DF2's also tested for a magnet, and the other methods have spin only where it found one. In a bond or a structure the slab's atoms are marked (s) and the layer's (l), and z is from the slab's highest atom under the layer alone. Atoms count as bonded within 1.22 times the sum of their covalent radii plus 0.1 Å, and hollows of different stacking aren't told apart. Wavenumbers are with the slab held still, so by the reduced mass the stretch of a bond to one of its atoms is too low, by up to about half where that atom is much the lighter. The layer is held still too, so the stretch of a heavy atom's bond to one of its light atoms can be several times too low. The layer serves as the surface. Its atoms stay near their places in the lowest arrangement found in which all touch the slab, and none of the slab's moves by over about 1.8 Å. Each energy is taken against that layer alone. Whatever the equation names is added to the whole layer. Whether such a layer would form, or last at a process's temperature, isn't tested here.", "the_layer_alone_in_rev-vdW-DF2": {"copies_by_their_bonds": {"Si to 3 Ru": 12}, "contacts_of_bonding_length_between_copies": {"Si–Si": 16}}, "known_errors": ["Against 9 binding energies of H, O and small molecules on Ru, Rh and Ir, derived from measurements, the mean absolute error was 0.33 eV (29% of the mean size) in rev-vdW-DF2, 0.49 (43%) in r²SCAN+rVV10, 0.33 (29%) in optB88-vdW and 0.29 (25%) in RPBE. In rev-vdW-DF2, all of them were too strong. RPBE's error is mostly that of NH₃ and two alkanes, which it binds too weakly or not at all. In rev-vdW-DF2, 7 differences between them of over 0.2 eV (0.61 on average) were 25% off, and 100% had the right sign. So rev-vdW-DF2 missed our pass mark (0.2 eV and 25%, with differences under 50% off and 85% right in sign). Trends between faces are barely tested. No measured case had a halogen, a precursor or a large ligand, or was on Mo or a compound.", "That check is of clean faces. Among spectators only two values were checked, water's binding among O on Ru and CO's barrier to burning among O on Rh (with 0.44 of a layer, against the measured 0.5), and the mean absolute error was 0.18 eV (20% of the mean size) in rev-vdW-DF2, 0.33 (37%) in r²SCAN+rVV10, 0.18 (21%) in optB88-vdW and 0.27 (30%) in RPBE. These are too few for a pass.", "A lower arrangement may exist. A fragment that is no step's reactant has seldom had such a start.", "Of 161 random states and tops on covered faces, a search twice as long from another seed found one lower by over 0.1 eV for 29 (18%), by 1.12 eV at most, and only a higher one for 25. It found one for 1 of the 2 that had none.", "In 14 random cases with no spin in the narrower cells, VASP's r²SCAN+rVV10 gave the saddles' heights over their two ends within 0.008 eV of this program's on average (1.0% of their mean size), and 0.04 eV at worst."], "search": "The learned potential PET-MAD relaxed 40 starts, and then 16 changes to the lowest. The starts brought the free molecule down onto the layer, so a lower form may lie behind a barrier. Another learned potential relaxed the lowest again, with more starts. DFT relaxed 5 of the proposed structures.", "reaction": "Si2H6(g) → Si2H6*", "its_energy_eV": {"covered": {"rev-vdW-DF2": -0.38, "r²SCAN+rVV10": -0.39, "optB88-vdW": -0.45, "RPBE": 0.22, "range": "0.67 eV, 186% of their mean size (0.07 eV without RPBE)", "signs": "differ, but only by RPBE's"}}, "in_rev-vdW-DF2": {"bonded": "no bond to the slab", "bonds_to_the_slab_Å": "none, and the nearest contact is 2.77 Å", "own_bonds_Å": {"Si1–H2": 1.5, "Si1–H3": 1.5, "Si1–H4": 1.49, "Si1–Si5": 2.35, "Si5–H6": 1.5, "Si5–H7": 1.5, "Si5–H8": 1.49}, "bader_charge_e": -0.03, "bader_charges_e": {"Si1": 1.9, "H2": -0.66, "H3": -0.64, "H4": -0.65, "Si5": 1.96, "H6": -0.66, "H7": -0.64, "H8": -0.65}, "work_function_eV": {"the_layer_alone": 5.14, "with_it": 5.02}, "wavenumbers_cm-1": "35 38 53 59 88 140 190 357 380 416 582 599 793 872 881 897 909 914 2051 2129 2133 2143 2149 2155", "structure_Å": "Si1 0.00 0.00 4.85; H2 0.86 0.18 3.63; H3 0.86 0.30 6.04; H4 -1.11 1.00 4.80; Si5 -0.85 -2.18 5.05; H6 -1.88 -2.48 4.01; H7 -1.48 -2.31 6.40; H8 0.25 -3.19 4.94"}, "notes": ["On the clean face it relaxed to SiH2* + SiH* + 3 H*."], "run_times": ["a search for a fragment's layers with the learned potential PET-MAD (86 atoms): 1,168 s on 16 vCPUs (AMD EPYC).", "anneals by molecular dynamics, and relaxations with a learned potential, and not DFT (76 atoms): 113 s on one shared H100.", "relaxations with a learned potential, and not DFT, 2 runs (76 to 84 atoms): 2 to 16 s each on one shared H100.", "rev-vdW-DF2 relaxation of a slab in our DFT code, 9 runs (76 to 84 atoms): 38 to 290 s each on 16 vCPUs (AMD EPYC).", "rev-vdW-DF2 single point on a slab in our DFT code, with a search for lower electronic states, 4 runs (76 to 84 atoms): 19 to 380 s each on 16 vCPUs (AMD EPYC).", "a search for a fragment's poses with the learned potential PET-MAD (84 atoms): 224 s on 16 vCPUs (AMD EPYC).", "r²SCAN+rVV10 single point on a slab in our DFT code, with a search for lower electronic states, 2 runs (76 to 84 atoms): 148 to 164 s each on 16 vCPUs (AMD EPYC).", "optB88-vdW single point on a slab in our DFT code, with a search for lower electronic states, 2 runs (76 to 84 atoms): 53 to 65 s each on 16 vCPUs (AMD EPYC).", "RPBE single point on a slab in our DFT code, with a search for lower electronic states, 2 runs (76 to 84 atoms): 36 to 74 s each on 16 vCPUs (AMD EPYC).", "rev-vdW-DF2 force constants of an adsorbate by finite differences in our DFT code, 2 runs (84 atoms): 394 to 451 s each on 16 vCPUs (AMD EPYC)."]}